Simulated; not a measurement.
{"material": "amorphous Zn₆₀In₄₀ oxide", "nominal_atomic_percent": {"In": 18.18, "O": 54.55, "Zn": 27.27}, "how_its_cells_were_made": "The learned potential PET-MAD-S 1.6 cooled 6 melts of about 99 atoms (starting temperature 2600 to 3300 K) at 57 to 190 K/ps, with its pressure corrected to DFT's, to 45% of their starting temperature, and then to 300 K in a few ps. VASP, in r²SCAN+rVV10 without spin, then relaxed each glass's atoms and volume at 0 K. Springs kept the hot anions from pairing. So fast a quench leaves more disorder than a real glass has, and the composition may really crystallise or unmix.", "cell": "Number 3 of 6. One cell's values scatter about the glass's.", "atoms_in_the_cell": {"In": 18, "O": 54, "Zn": 27}, "structure": {"method": "A learned potential's quench, last relaxed in r²SCAN+rVV10 by our DFT code.", "cubic_cell_side_angstrom": 10.752, "positions_angstrom": {"In": [[0.47, 7.37, 8.48], [8.16, 6.44, 8.34], [1.41, 1.06, 6.16], [5.93, 8.03, 6.13], [4.86, 7.99, 9.39], [0.08, 4.11, 8.79], [4.55, 6.01, 1.27], [3.13, 6.18, 3.92], [2.09, 10.01, 8.86], [3.98, 1.16, 4.13], [10.43, 9.92, 0.44], [8.79, 4.41, 2.72], [7.0, 2.07, 5.44], [4.82, 8.68, 3.01], [4.93, 0.55, 7.55], [10.52, 7.84, 3.15], [9.96, 0.98, 8.53], [7.37, 9.14, 0.43]], "O": [[6.04, 1.72, 8.79], [8.41, 1.95, 7.0], [7.83, 3.89, 4.5], [10.67, 1.82, 4.73], [1.49, 5.6, 8.06], [5.43, 0.66, 5.54], [9.8, 0.7, 1.65], [5.29, 2.5, 3.11], [7.72, 9.41, 6.36], [2.91, 0.71, 7.63], [4.87, 6.73, 7.7], [2.27, 10.49, 4.72], [5.85, 7.84, 1.26], [2.17, 8.3, 7.43], [0.99, 9.19, 1.98], [8.77, 10.27, 9.59], [3.77, 1.83, 0.14], [7.79, 0.92, 3.86], [3.74, 9.59, 10.13], [7.93, 5.73, 1.26], [0.2, 10.38, 7.25], [9.85, 5.93, 9.51], [0.93, 8.58, 10.04], [2.75, 5.26, 5.71], [4.02, 10.49, 2.55], [3.4, 6.65, 10.33], [10.62, 3.59, 2.23], [2.62, 2.5, 5.05], [7.81, 3.02, 1.39], [0.44, 2.48, 7.51], [2.16, 1.72, 2.26], [4.08, 7.95, 4.99], [1.51, 3.86, 10.4], [0.48, 6.53, 1.52], [6.63, 8.36, 4.0], [5.52, 9.36, 7.83], [9.97, 4.83, 6.44], [7.08, 7.92, 9.45], [3.99, 3.98, 8.22], [0.82, 0.61, 10.01], [7.12, 4.65, 8.92], [9.11, 8.4, 1.26], [9.38, 2.75, 9.64], [2.95, 4.67, 2.35], [5.41, 5.84, 3.25], [9.74, 9.47, 4.29], [5.11, 4.23, 0.37], [8.99, 6.38, 3.68], [5.51, 3.61, 5.94], [9.63, 7.57, 7.26], [3.28, 7.46, 2.27], [1.2, 7.19, 4.64], [7.1, 6.27, 6.51], [6.4, 0.05, 1.05]], "Zn": [[7.18, 6.9, 2.75], [1.23, 4.77, 1.39], [9.56, 2.34, 0.79], [3.53, 3.56, 6.38], [4.52, 0.12, 0.61], [9.72, 9.2, 6.24], [4.74, 2.88, 9.63], [7.04, 4.38, 0.16], [3.98, 3.05, 1.73], [7.54, 9.59, 8.25], [1.98, 10.57, 2.71], [7.63, 2.78, 8.6], [7.72, 9.85, 4.44], [9.77, 0.58, 3.54], [9.83, 2.96, 6.05], [8.51, 5.65, 5.41], [2.28, 8.74, 5.49], [0.8, 5.7, 5.89], [1.83, 1.95, 0.25], [6.87, 1.52, 2.19], [2.89, 4.98, 9.45], [5.71, 4.92, 7.46], [1.97, 7.77, 0.82], [3.09, 6.57, 7.13], [5.8, 4.21, 4.09], [9.53, 6.59, 0.55], [1.15, 2.74, 3.51]]}}, "density": {"method": "The volume that VASP's r²SCAN+rVV10 gave after the learned potential's quench.", "known_error": "It was 4% from the measured density (root mean square) in 45 oxide glasses and dense films.", "g_per_cm3": 6.27}, "thermal_conductivity": {"method": "Calculated by the harmonic theory of Allen and Feldman, in r²SCAN+rVV10 without spin, by our plane-wave PAW DFT code. That relaxed the cell's atoms again at its volume, to 0.003 eV/Å, and found its force constants by perturbation theory, at 500 eV and Γ. They were interpolated to 4×4×4 wavevectors, with the long-ranged forces of the Born charges. A mode's diffusivity sums its couplings to the others by the heat flux, and we gave that sum's delta function a Gaussian's standard deviation of 0.94 meV, which is four spacings of the lower half of the modes. The modes have Bose–Einstein statistics, and the structure is frozen at every temperature. Anharmonicity, the long free paths of sound waves, any electrons' heat and a film's interfaces are left out.", "known_error": "It usually reads low, and it failed its check on films. For about 55 bulk oxide glasses at room temperature, it gave a median 0.8 of the measured value, and 0.65 to 1.1 for eight in ten. About a quarter of those were measured as diffusivities, which we multiplied by our own heat capacities. For 19 oxide and nitride films the median was 0.8 too, but that range was 0.5 to 1.6, and it predicted the changes between one laboratory's films no better than assuming none. In–Zn and In–Ga–Zn oxides read 0.45 to 0.75, and no oxide of Hf or Zr could be checked. Other temperatures are nearly unchecked, and the cold values can be much lower still, as Si₃N₄'s was at 100 K.", "cautions": ["Some of these results are doubtful; see the notes after them."], "at_300_k_w_per_m_k": 0.803, "along_x_y_and_z_at_300_k_w_per_m_k": [0.785, 0.8, 0.824], "by_temperature_w_per_m_k": {"100 K": 0.474, "150 K": 0.61, "200 K": 0.701, "250 K": 0.762, "300 K": 0.803, "400 K": 0.852, "500 K": 0.878, "600 K": 0.893}, "notes_on_the_results": {"cautions": ["In this cell, the Bragg reflections are near or over our limit for a glass, so there may be some crystalline order."]}}, "dielectric_response": {"method": "Perturbation theory in r²SCAN+rVV10 by our DFT code, on a shifted 2×2×2 mesh, with the ions' part from the harmonic modes at Γ. One soft mode can dominate that part in a cell.", "known_error": "These weren't themselves checked against measurements. In 356 oxide cells both constants were a median 2% above those of a method in VASP, whose static constant erred by about 25% against measured oxides. That one was 1.6 to 1.8 times too high for five of nine films with much La or Zr, and only 0.4 to 0.6 of the four highest measured constants, those of Nb₂O₅, SrTa₂O₆, LaLuO₃ and a bismuth borate.", "electronic_dielectric_constant": 4.49, "static_dielectric_constant": 13.8, "mean_born_charges_e": {"In": 3.19, "O": -2.13, "Zn": 2.13}}, "notes_on_the_results": {"remarks": ["1 of the 6 melts showed Bragg peaks at first, and ended amorphous only when cooled again, faster."]}, "run_times": ["r²SCAN+rVV10 relaxation, perturbation theory with a field and Allen–Feldman sums in our DFT code (99 atoms): 642 s on 16 vCPUs (AMD EPYC)."]}